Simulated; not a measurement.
{"formula": "Mn2FeAl", "space_group": "Pmm2", "property": "orbital make-up of the electronic states", "method": {"name": "r²SCAN, with Löwdin's projections of the states", "program": "our DFT code", "known_error": "In our tests on 61 crystals, our DFT code and VASP agreed within 0.05 eV on a centre and 1 point on a share nine times in ten, but another choice of orbitals often changes a share by 10 to 60% of itself, and typically moves a centre by 0.1 eV, or by 0.3 for an early metal's d and 0.7 for a metal's p."}, "notes": ["Our DFT code projects the states on free atoms' orbitals, made orthogonal by Löwdin's method, and our own script averages over energy, so counts and shares are approximate.", "A shell's centre is the mean energy of the middle 80% of its filled states, over all its element's atoms, and its marks are the means around their 10% and 90% points. Its count includes its share of the bonds, so a formally empty shell has one too.", "Energies are from the Fermi level, and states are counted down to −12 eV, or −17 for Al 3p. A shell may have gaps between its marks, so its centre is a mean and needn't be a level. Weight in a distant band can pull a mark far out, and the centre too.", "Densities of states are of both spins, and are converged to about 5%, except beside narrow peaks and in dips. Those at the Fermi level are averaged over about 0.1 eV, so beside a steep edge they take in its tail.", "The rest of the states lies in shells that aren't named, such as most elements' outer s, or in no orbital, as between the atoms. Most metals' empty p shells aren't projected on, so their neighbours' counts and shares take in part of that weight.", "The remaining notes are on the crystal's structure and ground state.", "r²SCAN puts the magnetic metals Cr, Fe and Co too low in energy beside many of their compounds, so one that has been made can seem unstable, most of all where that element is among its competing phases.", "r²SCAN can give a metal moments that are too large, or that the real one lacks, and can choose the wrong order.", "r²SCAN's large moments on Mn made several metals' volumes over 5% too large in our tests."], "values": {"filled_shells": {"Mn 3d": {"electrons_per_atom": 5.7, "centre_eV": -2.91, "lower_mark_eV": -4.4, "upper_mark_eV": -1.0}, "Fe 3d": {"electrons_per_atom": 6.9, "centre_eV": -2.33, "lower_mark_eV": -4.2, "upper_mark_eV": -0.6}, "Al 3p": {"electrons_per_atom": 2.7, "centre_eV": -3.69, "lower_mark_eV": -7.0, "upper_mark_eV": -0.9}}, "states_at_the_fermi_level_per_eV_per_atom": 0.53, "mean_states_per_eV_per_atom_in_ranges_from_the_fermi_level": {"−1.5 to 0 eV": 0.82, "−0.3 to 0 eV": 0.61, "0 to 0.3 eV": 0.44, "0 to 1.5 eV": 0.76}, "shares_at_the_fermi_level_percent": {"Fe 3d": 37, "Mn 3d": 36, "Al 3p": 9, "the rest": 19}, "states_at_the_fermi_level_per_eV_per_atom_of_its_element": {"Mn 3d": 0.38, "Fe 3d": 0.78, "Al 3p": 0.18}}, "structure": {"cell": {"a": 2.898, "b": 3.309, "c": 5.533}, "sites": [["Mn", "1a", 0, 0, 0], ["Mn", "1d", 0.5, 0.5, 0.2423], ["Fe", "1a", 0, 0, 0.5], ["Al", "1d", 0.5, 0.5, 0.7217]], "relaxed_in": "r²SCAN", "starting_structure": "a calculated one from the Alexandria database"}, "ground_state": {"method": "r²SCAN", "program": "our DFT code", "energy_above_hull_meV_per_atom": 42, "magnetic_order": "antiferromagnetic"}, "notes_on_the_results": {"notes": ["Within 1.5 eV of the Fermi level the density of states, per eV and atom and averaged over about 0.1 eV, is highest (1.25) at +0.95 eV. Within 1.5 eV of the Fermi level it is lowest (0.38) at +0.60 eV."]}, "run_times": {"this_property": ["Our DFT code, r²SCAN single point with density of states (8 atoms, 528 k-points, 2,760-point k-mesh for the density of states, spin-polarised): 1.9 min on 16 vCPUs (Intel Xeon)."]}}